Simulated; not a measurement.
{"formula": "Cu2GeS3", "space_group": "Cmc2_1", "property": "second-order optical susceptibility", "method": {"name": "r²SCAN perturbation theory to third order, for the electrons at low frequency with the ions held", "program": "The DFT code, with our own scripts for the figures over directions", "known_error": "The error of these figures isn't known, since our tests against measurement counted no such run."}, "notes": ["The response has local fields but no excitons, and keeps r²SCAN's own gap, which is about 0.7 eV on its k-mesh, though a mesh can miss the band edges.", "Copper's filled 3d levels lie too high in r²SCAN, which often makes the gap far too narrow, so the electrons' response may be several times too large.", "The remaining notes are on the crystal's structure and ground state.", "r²SCAN puts Cu's and Ag's filled d levels too high, so such a compound's gap is typically 0.6 to 1.1 eV too narrow, and can close."], "structure": {"cell": {"a": 11.091, "b": 6.436, "c": 6.15}, "sites": [["Cu", "8b", 0.1643, 0.1651, 0], ["Ge", "4a", 0, 0.3259, 0.476], ["S", "4a", 0, 0.333, 0.8579], ["S", "8b", 0.1668, 0.1692, 0.3702]], "relaxed_in": "r²SCAN", "starting_structure": "a calculated one from the Open Quantum Materials Database"}, "values": {"powder_d_pm_per_V": null, "largest_d_with_pump_and_harmonic_polarised_alike_pm_per_V": null}, "ground_state": {"method": "r²SCAN", "program": "dft", "energy_above_hull_meV_per_atom": 16, "magnetic_order": "none"}, "notes_on_the_results": {"notes": ["This run failed a check, so its figures are only in these notes, as calculated, and aren't given as values. In r²SCAN the least direct gap is only 0.70 eV, just under our limit of 0.7 eV, below which a response of third order depends strongly on the gap, and may not be converged.", "d = χ⁽²⁾/2 in pm/V, with x, y and z along a, b and c: d₃₃ = +170, d₃₂ = −46.5, d₃₁ = −45.7, and symmetry gives the rest.", "Kurtz and Perry's root mean square over orientations, as for a powder, is 73.1 pm/V. With the pump and its harmonic polarised alike, d reaches 170 pm/V, along c.", "The electrons' refractive index at low frequency is 3.120 for light polarised along a, 3.131 along b and 3.349 along c. Miller's ratio, the powder's d over the cube of the mean susceptibility of 9.25, is 0.092 pm/V. The run bounds its own numerical error at 0.07 pm/V in an entry of d.", "The remaining notes are on the crystal's structure and ground state.", "Another structure of this formula, one from the Materials Project in space group Cc, lies 7 meV per atom below the crystal."]}, "run_times": {"this_property": ["r²SCAN DFPT Raman tensors and χ⁽²⁾ with their ground state (12 atoms, 4×4×4 k-mesh, 10×10×10 k-mesh for the density and further k-points of its own for the field's response): 42 min on 16 vCPUs (Intel Xeon)."]}}